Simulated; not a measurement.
{"reaction": "GaMe3 + HF → GaMe2F + CH4", "what": "Exchange of Me in trimethylgallium (TMGa) with HF, in the gas", "ligands": {"Me": "methyl"}, "about": "Each species is calculated as one uncharged molecule in vacuum, in its lowest form found, whatever its form in a real solid, liquid or vapour. Molecules are chosen to fill series, and some have never been made.", "series": ["Exchange of Me in MMe3 with HF, in the gas", "Exchange of X in GaMe2X with HF, in the gas", "Exchange of X in GaX3 with HF, in the gas", "Exchange of Me in GaMe2Z with HF, in the gas", "Exchange of Me in GaMe3 with a co-reactant, in the gas"], "method": {"program": "The DFT code, in Gaussian basis sets, with all electrons and scalar relativity (X2C).", "structures": "Shapes, conformers and spins were searched with the learned potential OrbMol-v2. The lowest few of each spin were then relaxed in PBE0-D3(BJ), which also gave the harmonic vibrations. That used x2c-TZVPPall on C and H, and the energies' basis on other atoms.", "energies": "Single points on those structures, each with a search for lower electronic states, in x2c-TZVPPall (quadruple zeta from K on) with added diffuse functions, and with no counterpoise correction. Open shells are unrestricted, and so is a singlet where that lowers it. Each species has the spin that is lowest in ωB97M-V, which is the main method. ωB97M(2) is a double hybrid.", "CCSD(T)": "On restricted Hartree–Fock orbitals, in x2c-TZVPPall, plus MP2's change on going to x2c-QZVPPall with added diffuse functions. Hf to Hg instead have cc-pwCVTZ-PP and cc-pwCVQZ-PP, with core potentials. The valence is correlated, with any shells just under it, and the rest is frozen. It isn't extrapolated to a complete basis.", "thermal_terms": "An ideal gas at 1 bar, of rigid rotors with PBE0-D3(BJ)'s unscaled harmonic vibrations. The entropy of modes under about 100 cm⁻¹ is damped by Grimme's formula. Only one conformer counts, so entropies and free energies of floppy molecules are rough. All the methods share these terms, and the spin–orbit shift.", "charges_and_bond_orders": "Intrinsic charges and spin populations come from the DFT code's own form of intrinsic atomic orbitals, and bond orders are Wiberg–Mayer indices in similar orbitals.", "spin_orbit_coupling": "Only degenerate radicals' first-order lowering is counted, from their PBE0 orbitals, or for a free atom from the DFT code's built-in PBE atom."}, "check_against_measurements": "On 30 measured exchange enthalpies (nearly all the mean, per ligand, of replacing all of a centre's halides, methyls or hydrides with HF or water), ωB97M-V is off by a mean of 5 kJ/mol (11%), and passes the marks that were set beforehand. Its changes between like molecules are 19% off, and 58 of the 58 clear ones have the right sign. The other methods' mean errors are PBE0-D3(BJ) 15% on 32, r²SCAN-D4 10% on 32, ωB97M(2) 9.7%, CCSD(T) 7.6%. Cases that the two ωB97M functionals were probably fitted to don't count for those.", "check_of_the_search": "Of 139 random reactions that were searched again, with 2.5 times the effort and other random starts, 0 of 263 species and 2 of 32 saddles came out over 4 kJ/mol lower. The largest fall in a barrier was 41 kJ/mol (13%). The reaction enthalpies moved by a mean of 0.1 kJ/mol (0.04%). That leaves out 1 whose repeat hadn't ended.", "products_less_reactants": {"enthalpy_at_298_K_kJ_per_mol": {"ωB97M-V": -123.7, "PBE0-D3(BJ)": -119.4, "r²SCAN-D4": -131.9, "ωB97M(2)": -125.5, "CCSD(T)": -119.4}, "agreement": "The 5 values agree on its sign. They span 13 kJ/mol, or 10% of ωB97M-V's.", "its_parts_kJ_per_mol": {"ωB97M-V electronic energy": -127.9, "spin–orbit shift": 0.0, "PBE0-D3(BJ) zero-point energy": 6.3, "heating to 298 K": -2.1}, "PBE0-D3(BJ)_entropy_at_298_K_J_per_mol_K": -2, "ωB97M-V_Gibbs_energy_at_1_bar_kJ_per_mol": {"298 K": -123, "500 K": -123, "700 K": -122}, "D3(BJ)_dispersion's_part_of_PBE0's_value_kJ_per_mol": 3.6}, "barrier": {"path": "One step, in the reactant's spin, in which one molecule of the co-reactant binds to the centre, and passes a hydrogen to the leaving ligand's donor atom. No other mechanism was searched, and one may be faster. Any complex of the two reactants isn't calculated here. Where a Lewis acid meets a base such as NH3 or H2O, the barrier from their complex can be higher by 100 kJ/mol or more.", "search": "It's the lowest found in 16 tries with the learned potential OrbMol-v2, refined in PBE0-D3(BJ). Only the potential's own saddle, which lies close by, was followed downhill to both sides.", "check_against_measurements": "This kind of step is unchecked, as the check had no such case. A check on 9 measured activation energies (of β-hydride elimination from alkyls of B, Al and Ga, and of the decay of SiH4, Si2H6 and GeH4) missed its marks, as only 5 gave a saddle in PBE0. With ωB97M-V added for such saddles, 9 of the same cases give one, and ωB97M-V is off by a mean of 10 kJ/mol (6.3%), and most on Si2H6, whose saddle lies under its products. Its changes between like molecules are 83% off, and too few are clear for a verdict.", "from_the_separate_reactants_to_the_saddle_without_tunnelling": {"enthalpy_at_298_K_kJ_per_mol": {"ωB97M-V": 13.3, "PBE0-D3(BJ)": 7.2, "r²SCAN-D4": -6.6, "ωB97M(2)": 17.1, "CCSD(T)": 21.8}, "agreement": "The 5 values disagree on its sign. They span 28 kJ/mol, or 214% of ωB97M-V's.", "its_parts_kJ_per_mol": {"ωB97M-V electronic energy": 18.6, "spin–orbit shift": 0.0, "PBE0-D3(BJ) zero-point energy": 0.2, "heating to 298 K": -5.5}, "PBE0-D3(BJ)_entropy_at_298_K_J_per_mol_K": -137, "ωB97M-V_Gibbs_energy_at_1_bar_kJ_per_mol": {"298 K": 54, "500 K": 82, "700 K": 111}, "D3(BJ)_dispersion's_part_of_PBE0's_value_kJ_per_mol": -5.1}, "saddle_in_PBE0-D3(BJ)": {"imaginary_wavenumber_cm⁻¹": 866, "breaking": [{"bond": "F–H", "length_Å": 1.118, "order": 0.4}, {"bond": "Ga–C", "length_Å": 2.155, "order": 0.49}], "forming": [{"bond": "C–H", "length_Å": 1.462, "order": 0.34}, {"bond": "Ga–F", "length_Å": 2.088, "order": 0.27}], "moving_hydrogen's_intrinsic_charge_e": 0.39, "centre's_intrinsic_charge_e": 1.02, "atoms_Å": "Ga 0.000 0.000 0.000; C -1.398 -0.020 -1.352; H -2.138 -0.788 -1.127; H -0.977 -0.224 -2.339; H -1.901 0.947 -1.397; C 1.430 1.263 0.375; H 2.182 1.243 -0.417; H 1.918 1.024 1.320; H 1.036 2.279 0.434; C 0.565 -2.004 0.554; H 1.289 -2.217 1.343; H -0.121 -2.845 0.441; H 1.155 -1.987 -0.374; F -0.940 -0.376 1.826; H -0.310 -1.196 1.400"}}, "rates": {"method": "Transition-state theory for this one path, with no tunnelling or recrossing, for a free precursor molecule in 100 Pa of the co-reactant. It's capped where the step or its reverse would outrun the collisions of hard spheres 5 Å across. Where the two bind by over about 90 kJ/mol, most of the precursor can be held as their complex, and reacts more slowly than this. It's the forward rate alone, in the high-pressure limit, so a small molecule at a reactor's pressure can be far slower, and a surface far faster. The rates aren't checked against measurements, and an error of 10 kJ/mol changes one 8-fold at 300 °C. The methods share their entropies, whose error can be tenfold too, and isn't in the spread.", "200 °C": {"log10_of_the_rate_per_s": {"ωB97M-V": 1.3, "PBE0-D3(BJ)": 2.0, "r²SCAN-D4": 3.5, "ωB97M(2)": 0.9, "CCSD(T)": 0.4}, "spread_across_methods_in_powers_of_ten": 3.1, "in_ωB97M-V": {"set_by": "the saddle", "ΔH_kJ_per_mol": 12, "log10_of_the_prefactor_of_exp(−ΔH/RT)_per_s": 2.7}}, "300 °C": {"log10_of_the_rate_per_s": {"ωB97M-V": 1.6, "PBE0-D3(BJ)": 2.2, "r²SCAN-D4": 3.4, "ωB97M(2)": 1.3, "CCSD(T)": 0.9}, "spread_across_methods_in_powers_of_ten": 2.6, "in_ωB97M-V": {"set_by": "the saddle", "ΔH_kJ_per_mol": 12, "log10_of_the_prefactor_of_exp(−ΔH/RT)_per_s": 2.7}}, "400 °C": {"log10_of_the_rate_per_s": {"ωB97M-V": 1.9, "PBE0-D3(BJ)": 2.3, "r²SCAN-D4": 3.4, "ωB97M(2)": 1.6, "CCSD(T)": 1.2}, "spread_across_methods_in_powers_of_ten": 2.2, "in_ωB97M-V": {"set_by": "the saddle", "ΔH_kJ_per_mol": 12, "log10_of_the_prefactor_of_exp(−ΔH/RT)_per_s": 2.8}}}, "species": [{"species": "GaMe3", "name": "trimethylgallium (TMGa)", "formula": "C3H9Ga", "spin": "singlet", "starts_relaxed": {"by the learned potential": 16, "by DFT, until clearly higher": 1}, "in_PBE0-D3(BJ)": {"bonds_to_the_centre": [{"ligand": "Me", "count": 3, "distances_Å": {"Ga–C": 1.963}, "bond_order": 0.87, "relaxed_force_constant_N_per_m": 228, "ligand's_intrinsic_charge_e": -0.32}], "angles_degrees": {"C–Ga–C": [119, 120, 121]}, "centre's_charge_e": {"intrinsic": 0.96, "Bader": 1.32}, "dipole_moment_D": 0.02, "highest_filled_level_eV": -7.41, "orbital_gap_eV": 6.9, "zero_point_energy_kJ_per_mol": 279.1, "entropy_at_298_K_J_per_mol_K": 363, "strongest_harmonic_infrared_bands_[cm⁻¹,km/mol]": [[578, 88], [742, 48], [769, 67], [778, 57], [1222, 43]], "atoms_Å": "Ga 0.000 0.000 0.000; C -1.648 0.258 -1.034; H -2.503 -0.160 -0.495; H -1.580 -0.283 -1.982; H -1.853 1.307 -1.251; C 1.175 1.512 0.440; H 2.030 1.514 -0.244; H 1.577 1.424 1.451; H 0.670 2.474 0.342; C 0.517 -1.806 0.576; H 0.737 -1.819 1.646; H -0.250 -2.553 0.368; H 1.435 -2.108 0.063"}}, {"species": "HF", "name": "hydrogen fluoride", "formula": "HF", "smiles": "F", "spin": "singlet"}, {"species": "GaMe2F", "name": "fluorodimethylgallium", "formula": "C2H6FGa", "spin": "singlet", "starts_relaxed": {"by the learned potential": 16, "by DFT, until clearly higher": 1}, "in_PBE0-D3(BJ)": {"bonds_to_the_centre": [{"ligand": "Me", "count": 2, "distances_Å": {"Ga–C": 1.941}, "bond_order": 0.88, "relaxed_force_constant_N_per_m": 244, "ligand's_intrinsic_charge_e": -0.29}, {"ligand": "F", "count": 1, "distances_Å": {"Ga–F": 1.77}, "bond_order": 0.67, "relaxed_force_constant_N_per_m": 357, "ligand's_intrinsic_charge_e": -0.59}], "angles_degrees": {"C–Ga–C": [136], "C–Ga–F": [112]}, "centre's_charge_e": {"intrinsic": 1.16, "Bader": 1.51}, "dipole_moment_D": 2.9, "highest_filled_level_eV": -8.04, "orbital_gap_eV": 7.39, "zero_point_energy_kJ_per_mol": 192.8, "entropy_at_298_K_J_per_mol_K": 348, "strongest_harmonic_infrared_bands_[cm⁻¹,km/mol]": [[184, 20], [622, 50], [641, 99], [751, 44], [784, 50]], "atoms_Å": "Ga 0.000 0.000 0.000; C 0.562 -1.839 0.264; H 1.650 -1.896 0.188; H 0.254 -2.236 1.230; H 0.146 -2.464 -0.529; C -0.900 1.354 1.059; H -0.329 2.283 1.028; H -1.034 1.049 2.097; H -1.881 1.556 0.623; F 0.406 0.589 -1.619"}}, {"species": "CH4", "name": "methane", "formula": "CH4", "smiles": "C", "spin": "singlet"}], "run_times": ["search over shapes, conformers and spins, with the learned potential OrbMol-v2, 4 runs (2 to 13 atoms): 10 to 19 s each on 4 vCPUs (AMD EPYC).", "PBE0-D3(BJ) relaxations and vibrations, in the DFT code, 4 runs (2 to 13 atoms): 4 to 44 s each on 4 vCPUs (AMD EPYC).", "single points in four functionals, with PBE0's charges and bond orders, in the DFT code, 5 runs (2 to 15 atoms): 9 to 95 s each on 4 vCPUs (AMD EPYC).", "CCSD(T) in a triple-zeta basis, and MP2 in a quadruple-zeta one, in the DFT code, 2 runs (13 to 15 atoms): 19 to 43 s each on 16 vCPUs (AMD EPYC).", "CCSD(T) in a triple-zeta basis, and MP2 in a quadruple-zeta one, in the DFT code, 2 runs (2 to 5 atoms): 3 to 5 s each on 4 vCPUs (AMD EPYC).", "CCSD(T) in a triple-zeta basis, and MP2 in a quadruple-zeta one, in the DFT code (10 atoms): 33 s on 8 vCPUs (AMD EPYC).", "search for the saddle point, with the learned potential OrbMol-v2 (15 atoms): 176 s on 4 vCPUs (AMD EPYC).", "PBE0-D3(BJ) saddle search and vibrations, in the DFT code (15 atoms): 59 s on 4 vCPUs (AMD EPYC)."]}